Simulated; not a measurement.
{"formula": "CuScHfS4", "space_group": "Imma", "property": "point defect", "of": {"defect": "Sc on Hf's site"}, "method": {"name": "HSE06 supercell at one k-point, with the atoms held where r²SCAN left them after a search in PBEsol, and corrected for its size", "program": "VASP 6.6.1, with our DFT code for the band gap and the permittivities, and pydefect 0.10.1 for the correction"}, "notes": ["Charges from +1 to −1 were calculated, in a supercell of 56 atoms whose images lie 10.4 Å apart. There, at one mean-value k-point, away from Γ, VASP relaxed nine defect structures with PBEsol, and then, with r²SCAN, the best at each charge that the defect held. A relaxation stops, often at its first step in the second functional, once it is predicted to gain under 4 meV more in the first or 8 meV in the second, and that gain is counted. One that runs out of steps may have up to 50 meV left. The size correction (after Kumagai and Oba) uses a static permittivity of 18 to 27 by axis, from our DFT code's perturbation theory with r²SCAN. That functional gives this crystal a direct gap of only 0.18 eV, so the permittivity is a rough one, from a coarse k-mesh that avoids the points of high symmetry.", "Where Sc has a partly filled d or f shell, its levels are less sure, since its structures and spins come from semilocal functionals, and a hybrid too can misplace such a shell.", "Only the nearest neighbours are listed, so longer bonds may be left out.", "A shallow level's depth isn't the hybrid's own, since the model takes its mass and permittivity from the study in r²SCAN.", "The remaining notes are on the crystal's structure and ground state.", "r²SCAN puts Cu's and Ag's filled d levels too high, so such a compound's gap is typically 0.6 to 1.1 eV too narrow, and can close."], "caution": "Some of these results are doubtful; see the notes after them.", "structure": {"cell": {"a": 7.343, "b": 7.343, "c": 10.401}, "sites": [["Cu", "4e", 0, 0.25, 0.6202], ["Sc", "4a", 0, 0, 0], ["Hf", "4c", 0.25, 0.25, 0.25], ["S", "8h", 0, 0.0076, 0.2493], ["S", "8i", 0.2442, 0.25, 0.0066]], "relaxed_in": "r²SCAN", "starting_structure": "a calculated one from the Alexandria database"}, "values": {"host_band_gap_eV": 0.9, "stable_charges": [0, -1], "transition_levels": [{"charges": "0/-1", "above_valence_band_eV": 0.01, "below_conduction_band_eV": 0.89, "kind": "shallow acceptor"}]}, "ground_state": {"method": "r²SCAN", "program": "our DFT code", "energy_above_hull_meV_per_atom": 0, "magnetic_order": "none"}, "notes_on_the_results": {"notes": ["VASP then ran HSE06 on two of the defect's structures and on the perfect cell, with the atoms held. Those are the states that were stable in r²SCAN or might become so, with any other spin that lay lowest in PBEsol but that neither of the two could hold, and the hybrid hasn't tested any other charge. The valence-band top is the perfect cell's highest level, moved by r²SCAN's step from its k-point to the true top, and the gap of 0.9 eV is HSE06's by our DFT code. These values leave out spin–orbit coupling, which hardly changes the ground state's gap.", "As the Fermi level rises through the gap, the defect's charge goes from 0 to −1. (0/−1) is shallow: no deeper state of its hole was found, and a hydrogen-like model with a calculated band mass of 0.47 free-electron masses binds it by roughly 0.014 eV. No positive state was found to be stable in the gap.", "Counting from the valence-band top, the study from r²SCAN's energies, in the same gap, has (0/−1) shallow, about 0.014 eV from the valence-band top by a hydrogen-like model.", "At a charge of −1, it has 6 S at 2.56 to 2.59 Å, where Hf had 6 S at 2.53 to 2.56 Å.", "In HSE06 some of the charge is in a band at a charge of 0, so that state is left out.", "These further numbers aren't settled. A state at a charge of 0 isn't counted, since some of the charge is in a band. If it is counted, then by HSE06's own states, at 0 and −1, (0/−1) lies 0.03 eV above the valence-band top. The energy of so spread a hole depends on the cell. At its one k-point, the perfect crystal's highest filled level lies 0.20 eV below the valence-band top, and the hole gains up to 0.12 eV by exchange with itself."], "on_the_method": {"known_error": "This sort of defect wasn't checked systematically, but donors' levels deeper than 0.1 eV were 0.3 eV from measured ones on average, and anion vacancies' 0.5 eV."}}, "run_times": {"this_property": ["Our DFT code, r²SCAN single point (14 atoms, 3×3×3 k-mesh): 8 s on 4 vCPUs (Intel Xeon).", "Our DFT code, HSE06 single point, 2 runs (14 atoms, 4×4×4 k-mesh): 56 to 70 s each on 16 vCPUs (Intel Xeon).", "Our DFT code, HSE06 single point with band energies (14 atoms, 4×4×4 k-mesh, bands at 4 k-points): 2.4 min on 16 vCPUs (Intel Xeon).", "Our DFT code, r²SCAN single point with band energies (14 atoms, 4×4×4 k-mesh, bands at 4 k-points): 14 s on 4 vCPUs (Intel Xeon).", "Our DFT code, r²SCAN DFPT permittivity and Born charges with their ground state (14 atoms, 3×3×3 k-mesh): 2.5 min on 16 vCPUs (Intel Xeon).", "Our DFT code, r²SCAN DFPT Γ-point phonons with their ground state (14 atoms, 3×3×3 k-mesh): 11 min on 16 vCPUs (Intel Xeon).", "pydefect, finite-size charge corrections, 9 runs: 1 to 2 s each on 4 vCPUs (AMD EPYC), summing to 16 s.", "Its runs, timed or not, include those on the perfect crystal, and the semilocal search for the defect's structures."]}}